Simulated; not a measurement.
{"film": "amorphous In–Zn oxide (In:Zn = 1:5)", "defect": "a proton", "series": "Protons in whole cells of amorphous In–Ga–Zn oxides, from film to film", "method": "Plane-wave PAW DFT in our DFT code, at the one k-point (¼, ¼, ¼) and at the film's own fixed lattice. r²SCAN found the structures, with the middle of a smooth cutoff at 330 eV in the searches and then at 540 eV. HSE06, DD-PBE0 and HISS are single points at those structures, at 510 eV. DD-PBE0 has 1/ε∞ = 0.253 of exact exchange, by the film's calculated ε∞, and HISS is a double range-separated hybrid. An even number of electrons was relaxed without spin, and then tested for a lower magnetic state in r²SCAN, but not in the hybrids. \"HSE06, relaxed\" has each structure converged again in HSE06. The search alone was at the k-point (½, ½, ½). A site is named by the metals about its O in the perfect film. The proton was relaxed from three starts on every O, and from more on the lower ones, with no anneal of the film. The hydride was relaxed in holes throughout the cell, and again about the lowest. A minimum or a hop wasn't kept if its atoms that move over 0.5 Å are 20 or more, and form a chain across the cell, and so join their own images. A glass can relax for good when it's disturbed. So at low or limiting minima the defect was undone and the film relaxed, and any gain of over 0.05 eV was added back there, and at each minimum that is nearer to that film than to the first. That test can miss a gain, so a low site may still owe some of its depth to one. It can also find a gain that a form hadn't taken, which puts that form too high. H⁻ was also searched at a few single sites of the same cell, at (¼, ¼, ¼) and with its hops. The lowest of those forms count too where, after tests for a chain and for a gain, they lie clearly under the others in r²SCAN or in a hybrid's single point. At −1, H was also searched throughout the cell as a hydroxyl beside two electrons that metals trap, mostly by drawing two metals together as the O between them made way. That search was at (¼, ¼, ¼), and passed over any form whose undoing left the glass itself lower. Each such form has its own correction for images. It had no hops, so how fast it arises is unknown. Hops between those minima were then tried in rounds, the likeliest to carry the flow first, by nudged elastic bands or from guessed saddles, and each saddle was converged and relaxed down both sides. It gets the lesser of their gains, and lies no lower than either. A converged elastic band also joins its own ends, at its top, and a low one that failed to was run longer, with twice the images. A band can step over a narrow saddle or a gain, or pass through a minimum or a hop that spans the cell, and so may join its ends too low. The search paired only minima whose O lie within 3.5 Å in the perfect film, and tried at most two hops between two O. But the film can shift two O together, so a last stage also allowed pairs whose O lie further apart, and any hop that was guessed to be low. It tried those that were likely to lower the way across, in up to six rounds. The long-range barrier is the top of the lowest way that was found from a site to its own periodic image, over the cell's lowest site, without the zero-point energy. The diffusivity D is that of one defect in equilibrium on the whole periodic network, as the mean of three axes. The search aims at the lowest way in any direction, so D is often that of one channel, which repeats from cell to cell. Rates are from harmonic transition-state theory with quantum modes and no thermal expansion, times Skodje and Truhlar's tunnelling factor for a parabolic barrier. A prefactor is one saddle's rate divided by exp(−barrier/kT), so it includes the zero-point energy, which the barrier leaves out. Every method's rate has r²SCAN's prefactor, in which any other mode within 15 cm⁻¹ of zero counts as 15. The modes are the whole cell's, at the search's settings. A site's share of the time includes its vibrations' free energy, and a rate from the lowest site counts only for that site's share. Only the sites and saddles that matter most were converged at 540 eV, and have their own hybrids and modes. The rest keep the search's energies, moved as those moved on average, though a hybrid can reorder them by a few tenths of an eV. A linear fit of ours, of the hybrids' energies to interatomic distances, then picked any further minima of charge +1 that a hybrid might put under the lowest, and up to three of those were converged too. One was passed over if it lay in another relaxed film, or if its own or a neighbour's undoing showed a gain in r²SCAN, or by that fit one of over half its depth in a hybrid. No value is the fit's. It also picked saddles to converge, where their assumed heights made a hybrid's way across seem too low or too high. A step's free energy is never taken as lower than that of either end. Where unconverged minima more than halved D in that way, the weightiest were converged too. A missed hop would make D too low, and a missed deeper site too high. A real film also has rarer and deeper sites than one cell, and other defects that trap, so fewer defects should move more slowly there. A formation energy has the Fermi level at the same method's conduction edge, with the atoms at rest, counts O from ½O₂ and H from ½H₂, and has Kumagai and Oba's correction for a charge's images, as the mean over the cell's converged structures at that charge. The level is the Fermi level at which the lowest forms that were found at the two charges tie, wherever they lie in the cell. It's counted from that edge, so one in the gap is negative. D at the edge is for the Fermi level at the conduction edge, if the proton freely becomes the cell's lowest hydride or, where that was searched, its lowest hydroxyl beside two trapped electrons, which are assumed not to move. It counts H's own three modes in each. A hydride can in fact hop, which may raise it by several decades where the (+1/−1) level is in the gap, while a lower form at −1 would lower it. In, Ga and Zn count as bonded to O within 2.65, 2.35 and 2.5 Å, and to H within 2.45, 2.2 and 2.25. A bond to O is broken or made if it passes that by 0.15 Å on both sides.", "film's_making": "The film is modelled by 6 cubic, periodic and stoichiometric cells of 150 atoms, with no surface and no hydrogen of their own. A learned potential cooled each from a melt, at 30 K/ps from 1,900 to 700 K, at no pressure. Most compositions were cooled more slowly, but those like this one then tend to crystallise. 2 more of this film's cells were dropped for beginning to crystallise. r²SCAN relaxed the cells to zero pressure, though a cube keeps a shear stress of about 1 GPa, and aged them: it put a vacancy (neutral, and +2) or a proton at each O, or a hydride beside each metal atom, relaxed, undid that and relaxed again, and kept any form that was over 0.04 eV lower with no O–O or metal–metal bond. A wider search can still find lower ones. A sputtered or ALD film isn't made so, and its structure may differ.", "known_errors": "In six cells of different compositions, r²SCAN's search went on with more starts at every O and about 70% more hops, but within its limits on which minima it pairs. That moved the barrier by at most 0.04 eV (3%), and D at 300 °C by at most 0.4 of a decade. An anneal by a learned potential, of 32 ps at up to 900 K, then led to a deeper site in two, by 0.12 and 0.18 eV (9 and 15% of the barrier, and about a decade in D), or in all six, by up to 0.5, if changes that span the cell count. In 14 cells the lowest site and the two weightiest saddles were converged again in a cell eight times as large, in r²SCAN at the lower cutoff and with no new search. The heights of 27 saddles moved by 0.12 eV (root mean square; 9% of the mean barrier), and by up to 0.3, while 1 didn't converge. None of those cells was of lowered density. Some of a site's depth in a hybrid may be a gain of the film's that r²SCAN lacks. The remaining tests were of single hops in such films. At the full cutoff and with opposite finite differences, 12 hops' r²SCAN prefactors moved by 0.08 of a decade (root mean square; 20%), but the harmonic approximation itself wasn't tested. At the same structures, 31 r²SCAN barriers differed in VASP by 0.05 eV (root mean square; 6%). Against the RPA at the same structures, 36 barriers of defects with H were on average 12% lower in r²SCAN, and 7 to 8% in HSE06 and DD-PBE0, while HISS's scattered by 12%. For 24 of bare vacancies, the root mean square difference was 5% in HSE06 and DD-PBE0, 10% in r²SCAN and 14% in HISS.", "lab_check": "For H⁺ in crystalline In₂O₃, HSE06's diffusivity at 450 °C was 6 times the measured one, within our bar of 30 times, but its activation energy was 44% (0.21 eV) too high, which misses our bar of 25%. In amorphous InGaZnO₄, HSE06's diffusivity (a geometric mean of eight cells) was off from four measured ones by a factor of 12 (from the logarithms' root mean square), within the bar of 30, being about 12 times too low at 100 °C and 19 times too high at 400. Its activation energy was 54% (0.44 eV) over the slope through those four, which misses the bar of 25%, and the other methods' were 46 to 68% over. The search was widened after the first comparison, in which HSE06 had a factor of 14 and 61%. The four are from one study, by way of a later paper's figure, of films rich in H whose ratio we took to be 1:1:1, and don't lie on one line: deuterium's slope up to 200 °C is 0.89 eV, and H's from 300 °C is 1.29. In crystalline ZnO, where we set no bar as measured slopes disagree, HSE06's diffusivity at 300 °C was about 85 times two measured ones, which traps may lower. Models of films' anneals and transistors' drift that were built on like calculations have missed their tests against measurements.", "cell": {"name": "cell 5", "atoms": "In12 Zn60 O78", "side_Å": 12.18, "film's_density_g/cm³": 5.92, "defects_per_cm³": "6e+20"}, "search": "360 relaxations and 364 tried hops (4 of them in the last stage) gave 359 minima and 303 saddles that were kept. Of those, 7 sites and 13 tops were converged at 540 eV and kept, which in r²SCAN at 300 °C have 96% of the defect's time and 71% of the resistance. The main ones are given.", "lowest_sites": [{"site": "O 134 (InZn2)", "hydrogen": [{"nearest_O_Å": 1.011, "next_O_Å": 1.54, "between_those_O_Å": 2.54, "nearest_O's_metals": "Zn at 1.99 Å (4 O), Zn at 2.00 Å (4 O), In at 2.19 Å (5 O)", "Bader_charge_e": 0.63}], "film's_change": {"furthest_move": "O by 0.73 Å", "move_over_0.5_Å": "1 O"}, "over_the_lowest_eV": {"r²SCAN": 0.0, "HSE06": 0.0, "DD-PBE0": 0.0, "HISS": 0.0, "HSE06, relaxed": 0.0}, "share_of_the_defect's_time_in_r²SCAN": {"100 °C": "38%", "400 °C": "28%"}}, {"site": "O 135 (Zn4)", "hydrogen": [{"nearest_O_Å": 0.998, "next_O_Å": 1.73, "between_those_O_Å": 2.66, "nearest_O's_metals": "Zn at 1.99 Å (4 O), Zn at 2.15 Å (4 O), Zn at 2.18 Å (5 O)", "Bader_charge_e": 0.6}], "film's_change": {"furthest_move": "Zn by 0.69 Å", "move_over_0.5_Å": "1 Zn and 1 O", "bonds_broken": "1 Zn–O", "bonds_made": "2 Zn–O"}, "over_the_lowest_eV": {"r²SCAN": 0.01, "HSE06": 0.02, "DD-PBE0": 0.02, "HISS": 0.11, "HSE06, relaxed": 0.02}, "share_of_the_defect's_time_in_r²SCAN": {"100 °C": "27%", "400 °C": "23%"}}, {"site": "O 135 (Zn4)", "hydrogen": [{"nearest_O_Å": 1.0, "next_O_Å": 1.71, "between_those_O_Å": 2.65, "nearest_O's_metals": "Zn at 2.00 Å (4 O), Zn at 2.12 Å (4 O), Zn at 2.22 Å (4 O), Zn at 2.50 Å (5 O)", "Bader_charge_e": 0.6}], "film's_change": {"furthest_move": "Zn by 0.71 Å", "move_over_0.5_Å": "1 Zn and 1 O", "bonds_broken": "1 Zn–O", "bonds_made": "1 Zn–O"}, "over_the_lowest_eV": {"r²SCAN": 0.02, "HSE06": 0.02, "DD-PBE0": 0.02, "HISS": 0.1, "HSE06, relaxed": 0.02}, "share_of_the_defect's_time_in_r²SCAN": {"100 °C": "32%", "400 °C": "34%"}}], "lowest_way_across_in_r²SCAN": {"steps": 20, "sites": "O 88 (In2Zn2), O 87 (In2Zn2), O 131 (InZn2), O 145 (InZn4), O 73 (Zn4), O 95 (Zn4), O 124 (InZn3), O 133 (Zn4), O 135 (Zn4), O 111 (Zn4), O 94 (Zn4), O 88 (In2Zn2)"}, "limiting_steps": [{"step": "the proton turns on its O", "top": "a saddle", "sites": ["In2Zn2"], "H_moves_Å": 1.85, "film's_change": {"furthest_move": "Zn by 0.74 Å", "move_over_0.5_Å": "1 Zn", "bonds_broken": "1 Zn–O", "bonds_made": "1 Zn–O"}, "hydrogen": [{"nearest_O_Å": 0.971, "next_O_Å": 1.98, "between_those_O_Å": 2.95, "nearest_O's_metals": "In at 2.08 Å (6 O), In at 2.17 Å (6 O)", "Bader_charge_e": 0.56}], "atoms_within_3.5_Å_of_the_moving_H_xyz": "H 0.00 0.00 0.00; O 0.02 -0.75 -0.62; O 0.06 1.49 1.29; Zn -0.29 1.91 -0.73; Zn 1.81 0.45 1.22; In -0.41 -2.32 0.68; O -1.97 -0.78 1.28; Zn -2.57 -0.38 -0.75; O 2.38 1.16 -0.56; O -2.20 1.57 -0.82; In 0.32 -0.61 -2.76; O 1.74 -1.58 1.75; O 0.22 1.49 -2.63; In -1.43 0.77 2.63; O -1.89 -0.88 -2.58", "imaginary_wavenumber_cm⁻¹": 122, "over_the_lowest_site_eV": {"r²SCAN": 1.14, "HSE06": 1.22, "DD-PBE0": 1.23, "HISS": 1.34, "HSE06, relaxed": 1.22}, "prefactor_from_r²SCAN's_lowest_site_THz": {"100 °C": 53.0, "200 °C": 54.0, "300 °C": 56.0, "400 °C": 59.0}, "share_of_the_network's_resistance_in_r²SCAN": {"100 °C": "23%", "400 °C": "7%"}, "sets_the_barrier_in": ["r²SCAN"]}, {"step": "the proton moves to another O, with its O–H bond whole at the top", "top": "a saddle", "sites": ["InZn2", "InZn2"], "H_moves_Å": 3.2, "film's_change": {"furthest_move": "O by 0.70 Å", "move_over_0.5_Å": "1 O"}, "hydrogen": [{"nearest_O_Å": 0.966, "next_O_Å": 2.55, "between_those_O_Å": 3.25, "nearest_O's_metals": "Zn at 2.02 Å (5 O), In at 2.04 Å (4 O)", "Bader_charge_e": 0.54}], "atoms_within_3.5_Å_of_the_moving_H_xyz": "H 0.00 0.00 0.00; O 0.61 0.03 -0.75; Zn -2.14 -0.40 -0.25; In 2.36 0.37 0.25; Zn 0.43 -1.72 -1.73; O -2.13 1.35 0.40; O 0.65 -2.12 1.40; O -1.58 -1.53 -1.64; O -2.17 -1.61 1.34; Zn 0.80 -0.83 2.84; Zn -1.74 1.19 2.29; O 2.11 0.48 2.27; Zn -1.11 3.09 0.29; O 2.32 2.48 0.06; O -0.28 2.75 2.08", "imaginary_wavenumber_cm⁻¹": 323, "over_the_lowest_site_eV": {"r²SCAN": 1.2, "HSE06": 1.29, "DD-PBE0": 1.29, "HISS": 1.41, "HSE06, relaxed": 1.29}, "prefactor_from_r²SCAN's_lowest_site_THz": {"100 °C": 150.0, "200 °C": 150.0, "300 °C": 160.0, "400 °C": 170.0}, "share_of_the_network's_resistance_in_r²SCAN": {"100 °C": "20%", "400 °C": "18%"}}, {"step": "the proton turns on its O", "top": "a saddle", "sites": ["In2Zn2"], "H_moves_Å": 1.55, "film's_change": {"furthest_move": "Zn by 1.04 Å", "move_over_0.5_Å": "1 Zn, 1 In and 1 O", "bonds_broken": "1 Zn–O", "bonds_made": "2 In–O and 1 Zn–O"}, "hydrogen": [{"nearest_O_Å": 0.969, "next_O_Å": 2.03, "between_those_O_Å": 2.73, "nearest_O's_metals": "In at 2.14 Å (6 O), In at 2.20 Å (6 O), Zn at 2.32 Å (6 O)", "Bader_charge_e": 0.53}], "atoms_within_3.5_Å_of_the_moving_H_xyz": "H 0.00 0.00 0.00; O 0.94 -0.17 0.16; Zn -1.97 0.20 0.05; O -1.07 -0.37 -1.68; Zn 0.73 2.13 0.19; In 1.23 -0.16 -2.02; In 0.47 -1.76 1.52; O -1.17 -0.27 2.05; O -1.31 2.04 0.04; O -1.28 -2.47 0.49; O 1.04 1.94 -1.84; O 0.88 2.04 2.24; In -1.18 -2.52 -1.55; Zn 2.54 0.90 2.04; O 0.82 -2.47 -2.30", "imaginary_wavenumber_cm⁻¹": 125, "over_the_lowest_site_eV": {"r²SCAN": 1.1, "HSE06": 1.2, "DD-PBE0": 1.2, "HISS": 1.34, "HSE06, relaxed": 1.2}, "prefactor_from_r²SCAN's_lowest_site_THz": {"100 °C": 27.0, "200 °C": 27.0, "300 °C": 29.0, "400 °C": 30.0}, "share_of_the_network's_resistance_in_r²SCAN": {"100 °C": "16%", "400 °C": "7%"}}, {"step": "the proton turns on its O", "top": "a saddle", "sites": ["InZn3"], "H_moves_Å": 2.5, "film's_change": {"furthest_move": "O by 0.51 Å", "move_over_0.5_Å": "1 O"}, "hydrogen": [{"nearest_O_Å": 0.976, "next_O_Å": 2.01, "between_those_O_Å": 2.78, "nearest_O's_metals": "Zn at 2.06 Å (4 O), Zn at 2.09 Å (4 O), In at 2.27 Å (6 O)", "Bader_charge_e": 0.57}], "atoms_within_3.5_Å_of_the_moving_H_xyz": "H 0.00 0.00 0.00; O 0.69 0.59 0.35; O -0.07 -1.29 -1.54; Zn -0.22 -0.28 2.01; In 0.77 0.65 -1.91; O -1.68 0.99 -1.30; Zn 0.67 -2.38 -0.05; O -0.46 -2.22 1.54; O -1.60 1.07 2.03; In -2.28 -1.07 -1.42; Zn -2.32 1.85 0.33; Zn 2.30 1.47 1.29; O -2.94 -0.84 0.61; O 2.57 -2.07 -0.15; O 0.46 2.77 -1.87", "imaginary_wavenumber_cm⁻¹": 570, "over_the_lowest_site_eV": {"r²SCAN": 1.21, "HSE06": 1.24, "DD-PBE0": 1.24, "HISS": 1.32, "HSE06, relaxed": 1.24}, "prefactor_from_r²SCAN's_lowest_site_THz": {"100 °C": 46.0, "200 °C": 43.0, "300 °C": 43.0, "400 °C": 44.0}, "share_of_the_network's_resistance_in_r²SCAN": {"100 °C": "4%", "400 °C": "4%"}, "sets_the_barrier_in": ["HISS"]}, {"step": "the proton moves to another O, with its O–H bond whole at the top", "top": "a saddle", "sites": ["Zn4", "Zn4"], "H_moves_Å": 1.71, "film's_change": {"furthest_move": "Zn by 1.11 Å", "move_over_0.5_Å": "3 Zn and 2 O", "bonds_broken": "3 Zn–O", "bonds_made": "3 Zn–O"}, "hydrogen": [{"nearest_O_Å": 0.974, "next_O_Å": 2.23, "between_those_O_Å": 2.91, "nearest_O's_metals": "Zn at 2.01 Å (4 O), Zn at 2.03 Å (4 O), Zn at 2.06 Å (4 O)", "Bader_charge_e": 0.6}], "atoms_within_3.5_Å_of_the_moving_H_xyz": "H 0.00 0.00 0.00; O 0.44 0.45 0.74; O 0.13 -2.18 -0.45; O -1.41 0.51 -1.67; Zn 2.24 0.76 -0.15; Zn -0.03 -0.69 2.32; Zn -2.15 1.24 -0.11; Zn -0.60 -1.39 -2.02; Zn 0.32 2.41 1.36; O 2.70 -0.72 -1.25; Zn -0.12 1.73 -2.56; O 1.73 1.89 -1.78; O -1.53 2.76 0.94; Zn 2.02 -2.56 -0.76; Zn -0.69 -3.20 0.94; O -1.66 0.25 3.06", "imaginary_wavenumber_cm⁻¹": 89, "over_the_lowest_site_eV": {"r²SCAN": 1.2, "HSE06": 1.23, "DD-PBE0": 1.22, "HISS": 1.19, "HSE06, relaxed": 1.22}, "prefactor_from_r²SCAN's_lowest_site_THz": {"100 °C": 17.0, "200 °C": 22.0, "300 °C": 25.0, "400 °C": 28.0}, "share_of_the_network's_resistance_in_r²SCAN": {"100 °C": "2%", "400 °C": "3%"}, "sets_the_barrier_in": ["HSE06", "DD-PBE0"]}, {"step": "the proton moves to another O", "top": "a saddle", "sites": ["InZn2", "InZn4"], "H_moves_Å": 2.4, "film's_change": {"furthest_move": "Zn by 1.13 Å", "move_over_0.5_Å": "1 Zn", "bonds_broken": "2 Zn–O", "bonds_made": "1 Zn–O"}, "hydrogen": [{"nearest_O_Å": 1.2, "next_O_Å": 1.26, "between_those_O_Å": 2.43, "nearest_O's_metals": "Zn at 2.01 Å (4 O), In at 2.02 Å (4 O), Zn at 2.13 Å (5 O)", "Bader_charge_e": 0.6}], "atoms_within_3.5_Å_of_the_moving_H_xyz": "H 0.00 0.00 0.00; O -0.03 0.15 1.19; O 0.02 -0.54 -1.14; Zn -0.07 -1.89 0.57; Zn 0.10 1.38 -1.84; O -2.05 -1.49 0.49; Zn 1.92 -1.16 -1.31; Zn -1.84 -0.21 1.97; Zn -2.32 -0.64 -1.38; O 1.54 2.23 -0.90; O 2.06 -1.96 0.44; In 1.57 0.50 2.38; O -1.86 1.30 -1.79; Zn 0.76 3.22 0.57; Zn 3.21 1.21 -0.28", "imaginary_wavenumber_cm⁻¹": 1006, "over_the_lowest_site_eV": {"r²SCAN": 1.13, "HSE06": 1.23, "DD-PBE0": 1.24, "HISS": 1.47, "HSE06, relaxed": 1.22}, "prefactor_from_r²SCAN's_lowest_site_THz": {"100 °C": 23000.0, "200 °C": 8100.0, "300 °C": 4400.0, "400 °C": 3000.0}, "share_of_the_network's_resistance_in_r²SCAN": {"100 °C": "0%", "400 °C": "1%"}, "sets_the_barrier_in": ["HSE06, relaxed"]}], "long-range_barrier_eV": {"r²SCAN": 1.14, "HSE06": 1.23, "DD-PBE0": 1.23, "HISS": 1.32, "HSE06, relaxed": 1.22}, "its_range_across_methods": {"eV": 0.18, "percent_of_their_mean": 15}, "that_barrier_plus_the_lowest_site's_formation_energy_eV": {"r²SCAN": 0.0, "HSE06": 0.22, "DD-PBE0": 0.53, "HISS": 0.55, "HSE06, relaxed": 0.24}, "level_(+1/−1)_between_the_lowest_forms,_with_H⁻_alone_at_−1,_from_the_conduction_edge_eV": {"r²SCAN": 1.04, "HSE06": 0.87, "DD-PBE0": 0.55, "HISS": 0.48, "HSE06, relaxed": 0.84}, "that_level_with_the_lower_of_H⁻_and_a_hydroxyl_beside_two_trapped_electrons_eV": {"r²SCAN": 0.91, "HSE06": 0.75, "DD-PBE0": 0.44, "HISS": 0.48, "HSE06, relaxed": 0.71}, "methods_agree_on_that_one's_sign": true, "note_on_it": "In r²SCAN and HSE06 it rests on a shallow trap, whose electrons the band may take in a larger cell.", "diffusivity": {"100 °C": {"log10_of_D_in_cm²/s": {"r²SCAN": -16.0, "HSE06": -17.1, "DD-PBE0": -17.2, "HISS": -17.6, "HSE06, relaxed": -17.1}, "range_in_decades": 1.6, "log10_of_D_at_the_edge": "the same", "proton's_over_deuteron's_in_r²SCAN": 1.2}, "200 °C": {"log10_of_D_in_cm²/s": {"r²SCAN": -12.7, "HSE06": -13.6, "DD-PBE0": -13.6, "HISS": -14.1, "HSE06, relaxed": -13.6}, "range_in_decades": 1.4, "log10_of_D_at_the_edge": "the same", "proton's_over_deuteron's_in_r²SCAN": 1.2}, "300 °C": {"log10_of_D_in_cm²/s": {"r²SCAN": -10.6, "HSE06": -11.3, "DD-PBE0": -11.3, "HISS": -11.8, "HSE06, relaxed": -11.3}, "range_in_decades": 1.2, "log10_of_D_at_the_edge": "the same", "proton's_over_deuteron's_in_r²SCAN": 1.2}, "400 °C": {"log10_of_D_in_cm²/s": {"r²SCAN": -9.1, "HSE06": -9.7, "DD-PBE0": -9.7, "HISS": -10.2, "HSE06, relaxed": -9.6}, "range_in_decades": 1.1, "log10_of_D_at_the_edge": "the same", "proton's_over_deuteron's_in_r²SCAN": 1.2}}, "Arrhenius_fit_of_D": {"activation_energy_eV": {"r²SCAN": 1.15, "HSE06": 1.23, "DD-PBE0": 1.24, "HISS": 1.22, "HSE06, relaxed": 1.23}, "log10_of_D0_in_cm²/s": {"r²SCAN": -0.5, "HSE06": -0.5, "DD-PBE0": -0.5, "HISS": -1.1, "HSE06, relaxed": -0.4}}, "notes": ["The defect was undone at 52 minima of charge +1, and gains of up to 0.08 eV were added back at 46 of all 359."], "run_times": ["rough r²SCAN relaxations of a search, in our DFT code, 57 runs (150 atoms): 28 to 228 s each on 4 vCPUs (AMD EPYC, Intel Xeon).", "rough r²SCAN searches for saddles, from guesses or nudged elastic bands, with their descents, in our DFT code, 120 runs (151 atoms): 563 to 2,783 s each on 4 vCPUs (AMD EPYC, Intel Xeon).", "rough r²SCAN searches for saddles, from guesses or nudged elastic bands, with their descents, in our DFT code, 4 runs (151 atoms): 183 to 719 s each on 8 vCPUs (AMD EPYC, Intel Xeon).", "rough r²SCAN relaxations of a search, in our DFT code (150 atoms): 77 s on 8 vCPUs (Intel Xeon).", "r²SCAN relaxation and single point, in our DFT code, 7 runs (151 atoms): 10 to 14 s each on one H200.", "single points in HSE06, DD-PBE0, HISS, with the search for lower states, in our DFT code, 15 runs (151 atoms): 32 to 41 s each on one H200.", "HSE06 relaxation and single point, in our DFT code, 7 runs (151 atoms): 17 to 19 s each on one H200.", "the whole cell's rough r²SCAN force constants, by finite differences, in our DFT code, 15 runs (151 atoms): 90 to 146 s each on one H200.", "r²SCAN saddle search and single point, in our DFT code, 8 runs (151 atoms): 12 to 17 s each on one H200.", "HSE06 saddle search and single point, in our DFT code, 8 runs (151 atoms): 20 to 41 s each on one H200.", "r²SCAN saddle search and single point, in our DFT code, 5 runs (151 atoms): 161 to 250 s each on 8 vCPUs (AMD EPYC).", "single points in HSE06, DD-PBE0, HISS, with the search for lower states, in our DFT code, 5 runs (151 atoms): 36 to 41 s each on one H100.", "HSE06 saddle search and single point, in our DFT code, 5 runs (151 atoms): 23 to 37 s each on one H100.", "the whole cell's rough r²SCAN force constants, by finite differences, in our DFT code, 4 runs (151 atoms): 4,792 to 19,508 s each on 4 vCPUs (AMD EPYC, Intel Xeon).", "the molecule H₂ in each method, in our DFT code (2 atoms): 64 s on one H200.", "the whole cell's rough r²SCAN force constants, by finite differences, in our DFT code (151 atoms): 122 s on one H100."]}